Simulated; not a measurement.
{"formula": "Y2Zr3Rh4", "space_group": "P2_1/c", "property": "electric field gradients and quadrupole couplings", "method": {"name": "r²SCAN", "program": "dft", "known_error": "In our tests on 74 crystals, 83 quadrupole couplings of various elements lay typically 10% from the measured ones, and within 25% four times in five, though small ones can be far off."}, "notes": ["The gradients are for atoms at rest. Vzz is the tensor's principal value of largest size. A coupling is the size of eQVzz/h, for the isotope's tabulated quadrupole moment Q (Stone, IAEA, INDC(NDS)-0833, 2021). A site's number counts its element's sites in the structure's order."], "caution": "Some of these results are doubtful; see the notes after them.", "values": {"sites": {"Y": {"Vzz_1e21_V_per_m2": 4.03, "asymmetry": 0.19}, "Zr1": {"Vzz_1e21_V_per_m2": -3.52, "asymmetry": 0.97, "isotope": "91Zr", "quadrupole_coupling_size_MHz": 15.0, "highest_NQR_line_MHz": 3.98}, "Zr2": {"Vzz_1e21_V_per_m2": -2.52, "asymmetry": 0.79, "Vzz_axis": "at 71° to its shortest bond (to Rh)", "isotope": "91Zr", "quadrupole_coupling_size_MHz": 10.7, "highest_NQR_line_MHz": 2.93}, "Rh1": {"Vzz_1e21_V_per_m2": -8.17, "asymmetry": 0.44}, "Rh2": {"Vzz_1e21_V_per_m2": -12.1, "asymmetry": 0.22}}}, "structure": {"cell": {"a": 7.085, "b": 7.159, "c": 7.685, "beta": 110.25}, "sites": [["Y", "4e", 0.3052, 0.1735, 0.4167], ["Zr", "2a", 0, 0, 0], ["Zr", "4e", 0.2518, 0.6567, 0.2478], ["Rh", "4e", 0.009, 0.6444, 0.8814], ["Rh", "4e", 0.4035, 0.5491, 0.6301]], "relaxed_in": "r²SCAN", "starting_structure": "a calculated one from the Alexandria database"}, "ground_state": {"method": "r²SCAN", "program": "dft", "energy_above_hull_meV_per_atom": 15, "magnetic_order": "none"}, "notes_on_the_results": {"notes": ["At Y, Rh1 and Rh2, a coarser mesh of k-points may change the gradient by up to a quarter, or by 0.04 × 10²¹ V/m² where it is small.", "Where the asymmetry is near 1, Vzz's sign and axis say little."]}, "run_times": {"this_property": ["r²SCAN single point with electric field gradients, 2 runs (18 atoms): 40 s (252 k-points) and 62 s (540 k-points) on 16 vCPUs (Intel Xeon)."]}}